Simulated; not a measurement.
{"what": "the Al 2p, O 1s and Ti 2p XPS lines at a defect", "defect": "Al in place of Zr", "place": "2.8 Å from the electrode's outer plane at interface 1", "stack": "orthorhombic Hf₀.₅Zr₀.₅O₂ between TiN(111) electrodes", "series": ["XPS lines: Impurities in place of the oxide's cation at interface 1, in a stack of orthorhombic Hf₀.₅Zr₀.₅O₂ between TiN(111) electrodes, by the element", "XPS lines: Al in place of the oxide's cation at the interface, for orthorhombic Hf₀.₅Zr₀.₅O₂ between electrodes, by the electrode"], "model": "The clean cell has 356 atoms and an area of 160 Å², with sides of 15.2 and 10.5 Å. It repeats the electrode and the oxide with no vacuum, so it's a shorted capacitor with two interfaces, whose outer planes of metal are 17.9 Å apart. The electrode is 7 atomic planes of rock-salt TiN(111), ending in Ti. It's strained by +1.6% and +1.3% in the plane, to fit the oxide, which has r²SCAN's lattice. The oxide has its exact formula, with no further oxygen for the electrode. Its interior is polarised across the layers, from interface 2 towards interface 1, and its planes of Hf and Zr alternate. From interface 1 to 2, its planes of 12 cations have 12, 24, 24, 24, 24, 24 and 12 O atoms before, between and after them. The learned potential PET-MAD annealed its faces from 2200 K, with springs that kept the electrode whole and the layers from mixing. r²SCAN took the lowest of 3 such stacks, tried 28 local disturbances on it (none of the last round lowered it by over 0.06 eV), and relaxed its atoms and period. It is one model, and a real interface has many structures.", "method": "XPS binding energies by ΔSCF in VASP 6.6.1, with plane waves to 420 eV and PAW potentials, in the meta-GGA r²SCAN, the meta-GGA LAK and the GGA PBEsol, each self-consistent. A binding energy is the total energy with one core electron taken from one atom, less the ground state's, with the atoms held. The valence electrons relax about the hole. The hole is spherical and has no spin, and the other core electrons are frozen, so there are no multiplets, spin–orbit splittings, satellites or widths. The structures were relaxed beforehand in our DFT code's r²SCAN. The runs have the one k-point (¼, ¼, 0), 0.2 eV of Gaussian smearing and no spin. The electron goes to the Fermi level, so the cell stays neutral. The hole's periodic images are removed by this study's own model of a Gaussian charge between grounded plates, with the oxide's calculated optical permittivity. The metal's electrons screen the hole, partly on its own atom, whose gain is counted in the bands within about 1 eV of the Fermi level. Holes are made only in the metal and within about 5.5 Å of it, since in so small a cell a further one and its images can pull the oxide's conduction band down to the Fermi level. The defect has the lowest form that a search found near its site, from starts that were built by rule or proposed by learned potentials. It's named as it was built, and its bonds show what it became. Only a few of the added and near atoms have a hole. Most near ones were picked for a bond to an added atom or for the largest change of their potential in our DFT code, so they aren't typical. The Fermi level sets its charge. Its own images are removed by that model too, with the static permittivity and a charge that is fitted to the far atoms' levels. The PAW files are Al_GW, Hf_sv_GW, N, O, Ti_sv and Zr_sv. Where mixing didn't settle, a run went on by direct minimisation, and any error from FEXCP is that first try's.", "known_errors": "Against measurements, this study's HSE06 values (r²SCAN's at metals) were off on average by 0.32 eV (28.4%) in 55 shifts of atoms at interfaces or defects (with the right sign in 50 of the 51 of 0.3 eV or more), 0.33 eV (12.1%) in 16 shifts between layers (with the right sign in 16 of the 16 of 0.3 eV or more) and 0.42 eV (42% of a typical shift of 1 eV) in 38 lines counted from another element's or from a metal's Fermi level. Our marks are 25% with nine right signs in ten for each of the first two groups, and 0.5 eV for the third. By those, the first misses. Without GeO₂'s values, whose miss led us to change Ge's PAW file, the first group was 0.29 eV (26.6%) off, and the first misses. 49 more measured values have no calculated one. A measured peak's assignment to a bonding is itself often inferred, and some were measured on another shell, as Ga's and Ge's 3d. Of the shifts in the first two groups, O's 12 were 0.50 eV (32.1%) off. As a test of the frozen core, HSE06's shifts between gas molecules were set against all-electron ΔSCF in PySCF: Al 2p was, on average over 2 shifts, 0.15 eV (12%) off; O 1s was, on average over 15 shifts, 0.02 eV (1%) off; Ti 2p was, in one shift, 0.29 eV (7%) too large. The oxide's binding energies include this model's interface dipole, and are probably too high: against 18 measurements, such stacks' barriers for electrons in our DFT code's HSE06 were 0.8 eV off on average (25%) with oxidised interfaces and 1.3 eV (42%) with stoichiometric ones, mostly too low. In r²SCAN, in two stacks on Ru, a 4 × 4 mesh of k-points lowered the metal's line by 0.12 to 0.13 eV, which can be most of a metal atom's shift, and six of the oxide's by up to 0.06 eV (6% of a shift of 1 eV). In four stacks, twice the area moved eight of the oxide's lines by −0.07 to +0.12 eV. It raised most those whose hole draws part of an electron into the oxide, as happens where the barrier is low. ", "notes": ["No value is given where the hole and its periodic images pull an empty level of the oxide down to the Fermi level, and so draw electrons from the metal, which sudden photoemission need not do. That is so in r²SCAN, LAK and PBEsol for O173 in the clean stack and O183 in the clean stack, and in PBEsol for O183 with the defect.", "The far atoms' levels can show under 40% of a hole's charge, though it was seen to take little from the metal. Its value is then less sure, and doesn't count in a mean line. That is so in PBEsol for Al357 with the defect.", "With spin, our DFT code's r²SCAN gives some of the clean stack's atoms moments of up to 0.3 μB, which these runs lack."], "conventions": "A shift is positive where the binding energy is higher, and counts from a layer's mean line in the clean stack: O 1s from that of the orthorhombic Hf₀.₅Zr₀.₅O₂ and Ti 2p from that of the electrode. A mean line is that of the layer's regular inner atoms, with their mean initial state and the mean screening of up to three of them. In the oxide they are those 3 to 5.5 Å from the metal, which screens them more than it would a thick film, and so unevenly that this zero is uncertain by a few tenths of an eV. A shift's initial-state part is that of the core's Kohn–Sham level in the ground state, and its final-state part is the rest, which comes from how the hole is screened. Each binding energy is calculated as a difference from the same line in a gas, and put on an absolute scale by the measured Al 2p at 79.33 eV in Al(C₅H₇O₂)₃ (as given in Schaaf, Lawrence Berkeley Laboratory preprint LBL-4176, 1975, on an old scale that is probably about 0.2 eV low), O 1s at 539.9 eV in H₂O (as given in Huang, J. Chem. Theory Comput., 20, 7990, 2024) and Ti 2p₃/₂ at 465.4 eV in TiCl₄ (as given in Kahk, Faraday Discuss., 236, 364, 2022). A shift uses no measured value. Bader charges are our DFT code's, in r²SCAN, without the hole. Atoms keep their numbers in the clean stack. A depth counts from the plane that divides two layers, which an interface's own atoms can lie on either side of. Added atoms follow the last. A change is an atom's binding energy with the defect, less its own in the clean stack. Places in Å count from the defect's centre, with z across the layers.", "mean_lines_of_the_clean_stack": [{"line": "Ti 2p", "layer": "electrode", "inner_atoms": 40, "of_which_a_hole_counts_in_the_mean": 1, "shift_eV": "the zero", "Ti 2p₃/₂ binding energy from the Fermi level, eV": {"r²SCAN": 455.11, "LAK": 454.98, "PBEsol": 455.56}, "standard_deviation_of_their_initial_state_shifts_in_PBEsol_eV": 0.06}, {"line": "O 1s", "layer": "orthorhombic Hf₀.₅Zr₀.₅O₂", "inner_atoms": 48, "of_which_a_hole_counts_in_the_mean": 2, "shift_eV": "the zero", "O 1s binding energy from the Fermi level, eV": {"r²SCAN": 531.57, "LAK": 531.51, "PBEsol": 531.63}, "standard_deviation_of_their_initial_state_shifts_in_PBEsol_eV": 0.22, "part of the line that is screening by the other layers, in the continuum model, eV": -0.34}], "the_same_atoms_in_the_clean_stack": [{"atom": "O183", "place": "4.0 Å into the orthorhombic Hf₀.₅Zr₀.₅O₂ from the electrode's outer plane at interface 1", "bonds_angstrom": {"Hf194": 2.109, "Hf196": 2.16, "Zr160": 2.2, "Zr159": 2.359}, "bader_charge": -1.38}, {"atom": "Ti132", "place": "in the electrode's outer plane at interface 1", "bonds_angstrom": {"O143": 1.99, "N115": 2.058, "N112": 2.058, "N111": 2.083, "O147": 2.188}, "bader_charge": 1.54, "Ti 2p shift, eV": {"r²SCAN": -0.32, "LAK": -0.3, "PBEsol": -0.35}, "parts_of_PBEsol's_shift_eV": {"initial_state": -0.38, "final_state": 0.03}, "Ti 2p₃/₂ binding energy from the Fermi level, eV": {"r²SCAN": 454.8, "LAK": 454.69, "PBEsol": 455.22}}], "with_the_defect": [{"place": "2.8 Å into the orthorhombic Hf₀.₅Zr₀.₅O₂ from the electrode's outer plane at interface 1", "new_bonds_angstrom": {"Ti132–Al357": 2.88, "O169–Al357": 1.88, "O174–Al357": 1.83, "O184–Al357": 1.92}, "atoms_with_a_hole": [{"atom": "Al357", "which": "added", "place": "2.8 Å into the orthorhombic Hf₀.₅Zr₀.₅O₂ from the electrode's outer plane at interface 1", "bonds_angstrom": {"O174": 1.831, "O169": 1.883, "O184": 1.919, "Ti132": 2.882}, "bader_charge": 1.58, "Al 2p binding energy from the Fermi level, eV": {"r²SCAN": 74.48, "LAK": 74.51, "PBEsol": 74.56}, "its_gain_of_electrons_with_the_hole_in_r²SCAN": 0.05}, {"atom": "O183", "which": "2.8 Å from the defect's centre", "place": "4.2 Å into the orthorhombic Hf₀.₅Zr₀.₅O₂ from the electrode's outer plane at interface 1", "bonds_angstrom": {"Hf194": 2.028, "Hf196": 2.054, "Zr159": 2.226}, "bond_angles_degrees": [110, 115, 134], "bader_charge": -1.36, "O 1s shift, eV": {"r²SCAN": -0.39, "LAK": -0.38}, "O 1s binding energy from the Fermi level, eV": {"r²SCAN": 531.18, "LAK": 531.13}, "its_gain_of_electrons_with_the_hole_in_r²SCAN": 0.0}, {"atom": "Ti132", "which": "bonded to the added Al", "place": "in the electrode's outer plane at interface 1", "bonds_angstrom": {"O143": 2.008, "N115": 2.071, "N112": 2.093, "O147": 2.123, "N111": 2.16, "Al357": 2.882}, "bader_charge": 1.62, "Ti 2p shift, eV": {"r²SCAN": -0.14, "LAK": -0.12, "PBEsol": -0.17}, "parts_of_PBEsol's_shift_eV": {"initial_state": -0.14, "final_state": -0.03}, "Ti 2p₃/₂ binding energy from the Fermi level, eV": {"r²SCAN": 454.97, "LAK": 454.87, "PBEsol": 455.4}, "change_eV": {"r²SCAN": 0.18, "LAK": 0.18, "PBEsol": 0.18}, "parts_of_PBEsol's_change_eV": {"initial_state": 0.24, "final_state": -0.06}}], "near_atoms_angstrom": {"Al357": [0.0, 0.0, 0.0], "O174": [-0.88, -1.33, 0.9], "O169": [-1.17, 1.2, 0.86], "O184": [1.27, 0.83, 1.17], "O147": [1.2, 1.76, -1.52], "O183": [1.68, -1.76, 1.41], "Ti132": [-0.31, 0.89, -2.72], "O143": [-1.78, 1.75, -1.65], "Hf192": [-2.16, -0.23, 2.21], "O148": [2.58, -1.06, -1.47], "Hf193": [0.06, 2.41, 2.09], "Ti135": [1.12, -1.83, -2.75], "Hf194": [0.09, -2.79, 2.13], "Hf196": [2.82, -0.21, 2.14], "Zr153": [-2.79, 2.41, 0.0], "Zr157": [2.84, 2.47, -0.35], "O144": [-3.38, -1.09, -1.35]}, "PBEsol's initial-state changes of the near atoms' lines, with no hole, eV": {"O174 1s": -0.28, "O169 1s": -0.12, "O184 1s": -0.27, "O147 1s": -0.26, "O183 1s": -0.59, "Ti132 2p": 0.24, "O143 1s": -0.05, "Hf192 4f": -0.1, "O148 1s": -0.32, "Hf193 4f": 0.03, "Ti135 2p": 0.19, "Hf194 4f": -0.21, "Hf196 4f": -0.07, "Zr153 3d": -0.15, "Zr157 3d": -0.15, "O144 1s": -0.02}}], "median minutes for one hole on 32 CPUs, with each functional starting from the last one's orbitals": {"PBEsol": 25.1, "r²SCAN": 21.1, "LAK": 26.4}, "run_times": ["single points of the ground state in VASP, in PBEsol, then r²SCAN, then LAK, 2 runs (356 atoms): 4,077 to 5,286 s each on 32 vCPUs (AMD EPYC, Intel Xeon).", "single points with a core hole in VASP, in PBEsol, then r²SCAN, then LAK, 9 runs (356 atoms): 3,439 to 6,622 s each on 32 vCPUs (AMD EPYC, Intel Xeon)."]}